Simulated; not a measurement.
{"formula": "Sc3Mg3PtAu2", "space_group": "P-62m", "property": "plasma frequency and Fermi velocity", "method": {"name": "r²SCAN", "program": "The DFT code and BoltzTraP2 26.3.1", "known_error": "In our tests on 28 metals, its plasma frequencies missed the measured ones by 13% in the median and were mostly too high, most of all in the magnets Fe and FeSn, at 1.7 and 2.6 times the measured."}, "notes": ["BoltzTraP2 interpolated the bands from 252 irreducible k-points. The sums over the Fermi surface are at 300 K, without spin–orbit coupling. The plasma frequency is Drude's, unscreened. All electrons are taken to have one mean free path λ, which isn't calculated. Correlations that make electrons heavier are left out."], "structure": {"cell": {"a": 7.075, "c": 4.101}, "sites": [["Sc", "3f", 0.4027, 0, 0], ["Mg", "3g", 0.753, 0, 0.5], ["Pt", "1a", 0, 0, 0], ["Au", "2d", "1/3", "2/3", 0.5]], "relaxed_in": "r²SCAN", "starting_structure": "a calculated one from the Open Quantum Materials Database"}, "values": {"plasma_frequency_eV": 3.51, "rms_fermi_velocity_1e5_m_per_s": 3.56, "resistivity_times_mean_free_path_1e-16_ohm_m2": 15.5, "lowest_plasma_frequency_eV": 2.52, "highest_plasma_frequency_eV": 4.93, "resistivity_times_mean_free_path_along_best_axis_1e-16_ohm_m2": 8.2, "resistivity_times_mean_free_path_along_worst_axis_1e-16_ohm_m2": 27.7}, "ground_state": {"method": "r²SCAN", "program": "dft", "energy_above_hull_meV_per_atom": 22, "magnetic_order": "none"}, "notes_on_the_results": {"notes": ["The plasma frequency is 2.52 eV in the ab plane and 4.93 along c, with a root mean square of 3.51. On their own k-mesh, these sums have 0.73 states per eV and atom at the Fermi level.", "The resistivity times λ is 27.7 × 10⁻¹⁶ Ω m² in the ab plane and 8.20 along c, with a harmonic mean of 15.5."]}, "run_times": {"this_property": ["r²SCAN single point with band energies (9 atoms, 360 k-points, bands at 48 k-points): 21 s on 4 vCPUs (AMD EPYC).", "r²SCAN single point with band energies, 4 runs (9 atoms, 360 k-points): from 12 s (bands at 126 k-points) to 24 s (bands at 320 k-points) on 16 vCPUs (AMD EPYC), summing to 64 s.", "BoltzTraP2, band interpolation and Boltzmann transport, 3 runs (9 atoms, 6 bands): from 4 s (252 irreducible k-points) to 5 s (126 irreducible k-points) on 4 vCPUs (AMD EPYC), summing to 14 s.", "Together these used 19 vCPU-minutes."]}}